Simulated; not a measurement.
{"formula": "LaRu4P12", "space_group": "Im-3", "property": "relaxed structure and ground state", "method": {"name": "optB88-vdW", "program": "VASP 6.6.1", "in_general": "The crystal is relaxed with density functional theory in VASP, a plane-wave PAW code, using optB88-vdW, a nonlocal van der Waals functional, with spin. DFT starts from a learned potential's guess (PET-MAD or PET-OMat) where that lies near the starting structure, and from the starting structure too where the guess goes far. A few collinear magnetic orders are tried wherever a moment survives, and the relaxation keeps the starting symmetry unless such an order lowers it. All this is at 0 K, for perfectly ordered crystals, without zero-point energy, spin–orbit coupling or a Hubbard U. VASP gives the energies, forces and stresses, and our own optimiser moves the atoms and the cell, with the stress corrected for the finite cutoff."}, "structure": {"cell": {"a": 8.144}, "sites": [["La", "2a", 0, 0, 0], ["Ru", "8c", 0.25, 0.25, 0.25], ["P", "24g", 0, 0.144, 0.3575]], "relaxed_in": "optB88-vdW", "starting_structure": "a calculated one from the Materials Project", "before_relaxation": {"space_group": "Im-3", "cell": {"a": 8.08}, "sites": [["La", "2a", 0, 0, 0], ["Ru", "8c", 0.25, 0.25, 0.25], ["P", "24g", 0, 0.1437, 0.3586]]}}, "values": {"volume_Å3_per_atom": 15.88, "density_g_per_cm3": 5.63, "formation_energy_eV_per_atom": -0.687, "band_gap_eV": 0.0, "magnetic_order": "none"}, "notes_on_the_results": {"notes": ["Relaxed LaRu₄P₁₂: space group Im-3, 17 atoms in the primitive cell, 15.88 Å³ per atom, 5.63 g/cm³", "Neighbours: La has 12 P at 3.14 Å and 8 Ru at 3.53 Å. Ru has 6 P at 2.38 Å and 2 La at 3.53 Å [RuP₆ octahedron, angles 82 to 98°]. P has 2 P at 2.32 and 2.35 Å, 2 Ru at 2.38 Å and 1 La at 3.14 Å.", "Formation energy: −0.687 eV per atom, from double hcp La (space group P6_3/mmc), hcp Ru (space group P6_3/mmc) and black P (space group Cmce; measured enthalpies usually start from red P or else from white P, which lies higher).", "Magnetism: no moments survive from a start with parallel spins.", "Band gap (optB88-vdW): none, so it is a metal. The density of states at the Fermi level, averaged over about 0.1 eV, is 0.29 per eV per atom."]}, "run_times": {"this_calculation": ["VASP, optB88-vdW single point, 2 runs (17 atoms): 44 s (3×3×3 k-mesh, spin-polarised, light settings) and 1.9 min (6×6×6 k-mesh) on 32 vCPUs.", "The learned potential PET-OMat, finite-difference Hessian to precondition DFT's relaxation (17 atoms): 9 s on 4 vCPUs (AMD EPYC).", "VASP, optB88-vdW relaxation (17 atoms, 5×5×5 k-mesh, 4 steps): 3.0 min on 32 vCPUs (AMD EPYC).", "VASP, optB88-vdW single point with band energies (17 atoms, 6×6×6 k-mesh, bands at 35 k-points): 1.9 min on 32 vCPUs (AMD EPYC).", "Together these used 4.0 vCPU-hours."]}}